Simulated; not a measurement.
{"subject": "A step of wet etching: the Si–O bond of Si(OH)₃–OB(OH)₂, attacked in water by HF₂⁻, with 3 further water molecules", "context": "The cluster is a free molecule that stands for one site of borosilicate glass, with no lattice to hold it. The etchant is met in buffered and dilute HF. Clusters and etchants are crossed systematically, so this needn't be a workable etch, and one step's rate isn't a film's etch rate.", "cluster_smiles": "OB(O)[O:2][Si:1](O)(O)O", "etchant_smiles": "[F-:3].F", "numbered_atoms": "1 is the centre, 2 leaves it, and 3 or an atom like it attacks. Protons on N, O, S and halogens are free to move, so the names are of the starting forms.", "total_charge": -1, "method": {"search": "A learned potential (OrbMol-v2), with a correction for the solvent that we fitted to DFT, searched at random for the complexes, intermediates and saddles, with protons passing directly or by way of the other molecules. It kept only paths on which the named etchant breaks the named bond, though a water may bind the centre too, and which leave the cluster's other bonds whole. So an attack by another of the molecules, on another bond or on a capping group may be faster. Most of that search ran on a quicker network that we taught to copy the potential, which then refined the lowest. All structures are closed shells, so no path by way of radicals, or of the solid's own electrons and holes, was searched.", "structures_and_vibrations": "B3LYP-D4 in PySCF, in a C-PCM continuum of water with SMD's radii (but at least 2 Å for metals), then converged the lowest candidates, followed each saddle downhill to both its ends by relaxations in short steps, and gave the vibrations, by differences of its forces. Its basis is def2-SVP on H to F, and def2-TZVP on heavier atoms without the main groups' f functions, with diffuse functions on N, chalcogens and halogens. Every structure, vibration and energy here is from DFT or beyond. ", "energies": "Final energies are single points by PySCF, in the def2-TZVPD basis with density fitting, in SMD's continuum of water at 25 °C, with SMD18's radii for Br and I and at least 2 Å for each metal. Elements past Kr have def2's scalar-relativistic core potentials, and there is no other relativity, no spin–orbit coupling and no counterpoise correction. The second continuum is C-PCM, with 1.2 times the van der Waals radii (1.32 Å for H, and at least 2.4 Å for metals) and no surface tensions. The values in a vacuum are on the same structures. There most ions with two or more negative charges don't bind their last electrons, which only the basis holds in. CCSD(T) is a composite estimate of its basis limit in a vacuum, with ωB97M-V's solvation energy added: Hartree–Fock in quadruple zeta, MP2's correlation extrapolated from triple and quadruple zeta (both by PySCF), and Psi4's DLPNO-CCSD(T) less its local MP2 in triple zeta, with its normal cut-offs, but for a tight one on pairs and looser ones on triples. The bases are jun-cc-pV(n+d)Z for H, B to F and Al to Cl, cc-pwCVnZ for the d block, and aug-cc-pwCVnZ less its highest diffuse shell for the heavier p block, with core potentials from Cu on. The d block's outer cores and the heavier p block's d shells are correlated, and other cores are frozen. On 14 small reactions of ours, the local approximation was 0.014 eV (0.6% of their mean size) from canonical CCSD(T) on average, and at most 0.04 eV (3%), and bound every complex a little too weakly.", "charges_and_bond_orders": "Charges, Wiberg's bond orders (both in intrinsic atomic orbitals) and frontier levels are ωB97M-V's in SMD. Atoms are numbered by their lines in that point's own structure, and angles are in degrees.", "free_energies": "A free energy adds to each method's energy the zero-point and thermal terms of a rigid rotor and harmonic oscillator, with Grimme's free-rotor entropy for soft modes, at 1 mol/L. Each state is the lowest arrangement that was found for it, with no symmetry number or entropy of conformers, so values are for one bond. Changes of conformer and of hydrogen bonds, the moves of protons away from an intermediate's centre or within the reactants' and products' complexes, and a metal's uptake of water are all taken to be fast.", "barriers_and_rates": "The barrier is the largest rise in free energy along the path, from the separate reactants, their complex, or any intermediate that is reached before that rise's top. B3LYP-D4, with estimated thermal terms, judges which minima off the path are so reached. But where such a minimum seemed deep enough to raise the barrier, and its way in lay within about 30 kJ/mol of that top, ωB97M-V at 25 °C settles it for all methods. Every method's barrier is along the path that is lowest by ωB97M-V, which needn't be its own lowest. Rates are Eyring's, with no tunnelling or recrossing. The continuum is that of pure water at 25 °C at every temperature, which is a rough stand-in for a hot or concentrated bath, and its own entropy is counted in the energy. Bringing molecules together costs a gas's entropy here, so a barrier from the separate reactants probably grows too fast with temperature, by roughly 15 kJ/mol in 100 K, and these rates give no reliable activation energy."}, "known_errors": "These calculations missed their check against measurements, in every method. On 31 measured rates of molecules in water, ωB97M-V's barriers are 13 kJ/mol (17%) off on average, which is over a hundredfold in rate. It orders 49 of 53 clearly different pairs of molecules' rates rightly, but its differences are about as far off as the measured ones are large. Against 19 etch rates of Si, Ge and their compounds, each taken as one site's barrier, it's 27 kJ/mol (30%) off, and orders only 16 of 21 clear pairs rightly, so it doesn't predict selectivities. Its 22 activation energies are 30 kJ/mol (51%) too low on average. No molecule tested an oxidation, fluoride's attack on Si, or any bond of Si or Ge but Si–O, and nothing tested HfO₂, ZrO₂, a low-k film or any III–V compound but AlN. For Si–O bonds, ωB97M-V's barriers are 13 kJ/mol (19%) too high on average for four methylsiloxanes with H₃O⁺ and OH⁻, but 30 (30%) too low against six etch rates of silica. In our own tests, three new searches in place of the one, with an earlier and less thorough way of following them up, moved 102 barriers by 4 kJ/mol (6%) on average, 13 of them by over 10, and by at most 26. Converging and vibrating the structures again in a triple-zeta basis on every atom moved 21 smaller cases' barriers by 1.2 kJ/mol (1.4%) on average, and by at most 4. The forces leave out the grid's response. Adding it, on a finer grid, moved 34 structures' free energies by 0.3 kJ/mol on average (0.4% of a typical barrier), and by at most 3.", "separate_reactants": {"about": "The zero of every level is the cluster alone at 1 mol/L, and the etchant together with its waters at 1 mol/L, each in the continuum. The etchant's waters are arranged as in a further search, for forms with fewer hydrogen bonds, whose softer vibrations lower the free energy. ", "cluster": {"centre": "Si5", "centre's_charge": 1.98, "centre's_neighbours": [{"atoms": "Si5–O4", "group": "O(B), which leaves", "length_ang": 1.634, "bond_order": 0.67, "charge": -0.89, "hydrogen_bonds_accepted": 0}, {"atoms": "Si5–O6", "group": "OH", "length_ang": 1.635, "bond_order": 0.75, "charge": -0.91, "hydrogen_bonds_accepted": 0, "angle_from_the_leaving_atom": 105}, {"atoms": "Si5–O7", "group": "OH", "length_ang": 1.631, "bond_order": 0.76, "charge": -0.91, "hydrogen_bonds_accepted": 0, "angle_from_the_leaving_atom": 113}, {"atoms": "Si5–O8", "group": "OH", "length_ang": 1.629, "bond_order": 0.76, "charge": -0.91, "hydrogen_bonds_accepted": 0, "angle_from_the_leaving_atom": 109}], "highest_filled_eV": -11.565, "lowest_empty_eV": 0.49}, "etchant_with_its_waters": {"molecules": "HF₂⁻ + 3 H₂O", "highest_filled_eV": -11.33, "imaginary_modes_counted_as_real_per_cm": ["52i"]}}, "mechanism": "associative: the centre takes a new group, and the bond breaks afterwards", "lowest_path_found": [{"point": "the reactants' complex", "molecules": "BSiH₅O₆ + HF₂⁻ + 3 H₂O", "free_energy_at_25_C_kJ_per_mol": {"ωB97M-V": 15.0, "PBE0-D3(BJ)": 7.8, "r²SCAN-D4": 2.1, "LC-ωPBE-D3(BJ)": 20.5, "ωB97M-V in C-PCM": 5.5}, "energy_without_thermal_terms_by_ωB97M-V_kJ_per_mol": -68.4, "centre": "Si5", "centre's_charge": 1.94, "centre's_neighbours": [{"atoms": "Si5–O4", "group": "O(B), which leaves", "length_ang": 1.634, "bond_order": 0.68, "charge": -0.88, "hydrogen_bonds_accepted": 0}, {"atoms": "Si5–O6", "group": "OH", "length_ang": 1.643, "bond_order": 0.73, "charge": -0.92, "hydrogen_bonds_accepted": 1, "angle_from_the_leaving_atom": 112}, {"atoms": "Si5–O7", "group": "OH", "length_ang": 1.63, "bond_order": 0.77, "charge": -0.94, "hydrogen_bonds_accepted": 0, "angle_from_the_leaving_atom": 107}, {"atoms": "Si5–O8", "group": "OH", "length_ang": 1.625, "bond_order": 0.78, "charge": -0.94, "hydrogen_bonds_accepted": 0, "angle_from_the_leaving_atom": 105}]}, {"point": "saddle 1", "what": "Between the two ends of its descents, Si5–F9 forms.", "unstable_mode_per_cm": "159i", "that_mode_mostly_changes": ["Si5–F9"], "free_energy_at_25_C_kJ_per_mol": {"ωB97M-V": 40.3, "PBE0-D3(BJ)": 43.1, "r²SCAN-D4": 34.2, "LC-ωPBE-D3(BJ)": 49.8, "ωB97M-V in C-PCM": 27.7}, "energy_without_thermal_terms_by_ωB97M-V_kJ_per_mol": -41.0, "centre": "Si5", "centre's_charge": 1.92, "centre's_neighbours": [{"atoms": "Si5–O4", "group": "O(B), which leaves", "length_ang": 1.659, "bond_order": 0.62, "charge": -0.89, "hydrogen_bonds_accepted": 0}, {"atoms": "Si5–O6", "group": "OH", "length_ang": 1.656, "bond_order": 0.71, "charge": -0.88, "hydrogen_bonds_accepted": 1, "angle_from_the_leaving_atom": 97}, {"atoms": "Si5–O7", "group": "OH", "length_ang": 1.651, "bond_order": 0.73, "charge": -0.89, "hydrogen_bonds_accepted": 1, "angle_from_the_leaving_atom": 99}, {"atoms": "Si5–O8", "group": "OH", "length_ang": 1.656, "bond_order": 0.71, "charge": -0.88, "hydrogen_bonds_accepted": 1, "angle_from_the_leaving_atom": 97}, {"atoms": "Si5–F9", "group": "F", "length_ang": 2.184, "bond_order": 0.23, "charge": -0.63, "hydrogen_bonds_accepted": 1, "angle_from_the_leaving_atom": 176}], "other_imaginary_modes_counted_as_real_per_cm": ["14i"]}, {"point": "intermediate 1", "what": "an adduct", "molecules": "BSiH₅O₆F⁻ + HF + 3 H₂O", "free_energy_at_25_C_kJ_per_mol": {"ωB97M-V": 29.7, "PBE0-D3(BJ)": 28.1, "r²SCAN-D4": 18.9, "LC-ωPBE-D3(BJ)": 35.7, "ωB97M-V in C-PCM": 23.1}, "energy_without_thermal_terms_by_ωB97M-V_kJ_per_mol": -59.6, "centre": "Si5", "centre's_charge": 1.92, "centre's_neighbours": [{"atoms": "Si5–O4", "group": "O(B), which leaves", "length_ang": 1.736, "bond_order": 0.53, "charge": -0.88, "hydrogen_bonds_accepted": 0}, {"atoms": "Si5–O6", "group": "OH", "length_ang": 1.677, "bond_order": 0.7, "charge": -0.93, "hydrogen_bonds_accepted": 0, "angle_from_the_leaving_atom": 90}, {"atoms": "Si5–O7", "group": "OH", "length_ang": 1.694, "bond_order": 0.65, "charge": -0.87, "hydrogen_bonds_accepted": 1, "angle_from_the_leaving_atom": 90}, {"atoms": "Si5–O8", "group": "OH", "length_ang": 1.691, "bond_order": 0.66, "charge": -0.89, "hydrogen_bonds_accepted": 1, "angle_from_the_leaving_atom": 92}, {"atoms": "Si5–F9", "group": "F", "length_ang": 1.761, "bond_order": 0.47, "charge": -0.67, "hydrogen_bonds_accepted": 0, "angle_from_the_leaving_atom": 179}]}, {"point": "saddle 2", "what": "Between the two ends of its descents, H23 moves from O12 to O4.", "unstable_mode_per_cm": "434i", "that_mode_mostly_changes": ["O12–H23", "O4–H23"], "free_energy_at_25_C_kJ_per_mol": {"ωB97M-V": 44.0, "PBE0-D3(BJ)": 41.7, "r²SCAN-D4": 25.5, "LC-ωPBE-D3(BJ)": 50.2, "ωB97M-V in C-PCM": 38.9}, "energy_without_thermal_terms_by_ωB97M-V_kJ_per_mol": -49.7, "centre": "Si5", "centre's_charge": 1.93, "centre's_neighbours": [{"atoms": "Si5–O4", "group": "OH(B), which leaves", "length_ang": 1.861, "bond_order": 0.4, "charge": -0.77, "hydrogen_bonds_accepted": 0}, {"atoms": "Si5–O6", "group": "OH", "length_ang": 1.674, "bond_order": 0.68, "charge": -0.89, "hydrogen_bonds_accepted": 1, "angle_from_the_leaving_atom": 88}, {"atoms": "Si5–O7", "group": "OH", "length_ang": 1.66, "bond_order": 0.72, "charge": -0.92, "hydrogen_bonds_accepted": 0, "angle_from_the_leaving_atom": 87}, {"atoms": "Si5–O8", "group": "OH", "length_ang": 1.676, "bond_order": 0.69, "charge": -0.88, "hydrogen_bonds_accepted": 1, "angle_from_the_leaving_atom": 87}, {"atoms": "Si5–F10", "group": "F", "length_ang": 1.711, "bond_order": 0.51, "charge": -0.65, "hydrogen_bonds_accepted": 0, "angle_from_the_leaving_atom": 179}], "other_changing_bonds": [{"atoms": "O4–H23", "length_ang": 1.151, "bond_order": 0.46}, {"atoms": "O12–H23", "length_ang": 1.284, "bond_order": 0.36}]}, {"point": "intermediate 2", "what": "an adduct", "molecules": "BSiH₆O₆F + F⁻ + 3 H₂O", "free_energy_at_25_C_kJ_per_mol": {"ωB97M-V": 34.2, "PBE0-D3(BJ)": 36.6, "r²SCAN-D4": 23.7, "LC-ωPBE-D3(BJ)": 42.7, "ωB97M-V in C-PCM": 34.6}, "energy_without_thermal_terms_by_ωB97M-V_kJ_per_mol": -59.8, "centre": "Si5", "centre's_charge": 1.94, "centre's_neighbours": [{"atoms": "Si5–O4", "group": "OH(B), which leaves", "length_ang": 1.991, "bond_order": 0.32, "charge": -0.73, "hydrogen_bonds_accepted": 0}, {"atoms": "Si5–O6", "group": "OH", "length_ang": 1.668, "bond_order": 0.69, "charge": -0.89, "hydrogen_bonds_accepted": 1, "angle_from_the_leaving_atom": 84}, {"atoms": "Si5–O7", "group": "OH", "length_ang": 1.667, "bond_order": 0.69, "charge": -0.88, "hydrogen_bonds_accepted": 1, "angle_from_the_leaving_atom": 85}, {"atoms": "Si5–O8", "group": "OH", "length_ang": 1.644, "bond_order": 0.76, "charge": -0.93, "hydrogen_bonds_accepted": 0, "angle_from_the_leaving_atom": 88}, {"atoms": "Si5–F10", "group": "F", "length_ang": 1.68, "bond_order": 0.53, "charge": -0.64, "hydrogen_bonds_accepted": 0, "angle_from_the_leaving_atom": 178}]}, {"point": "saddle 3", "what": "Between the two ends of its descents, Si5–O4 breaks.", "unstable_mode_per_cm": "121i", "that_mode_mostly_changes": ["O4–Si5"], "free_energy_at_25_C_kJ_per_mol": {"ωB97M-V": 43.3, "PBE0-D3(BJ)": 46.1, "r²SCAN-D4": 32.4, "LC-ωPBE-D3(BJ)": 54.3, "ωB97M-V in C-PCM": 37.3}, "energy_without_thermal_terms_by_ωB97M-V_kJ_per_mol": -49.7, "centre": "Si5", "centre's_charge": 1.95, "centre's_neighbours": [{"atoms": "Si5–O4", "group": "OH(B), which leaves", "length_ang": 2.247, "bond_order": 0.2, "charge": -0.73, "hydrogen_bonds_accepted": 0}, {"atoms": "Si5–O6", "group": "OH", "length_ang": 1.652, "bond_order": 0.71, "charge": -0.88, "hydrogen_bonds_accepted": 1, "angle_from_the_leaving_atom": 81}, {"atoms": "Si5–O7", "group": "OH", "length_ang": 1.646, "bond_order": 0.74, "charge": -0.92, "hydrogen_bonds_accepted": 0, "angle_from_the_leaving_atom": 80}, {"atoms": "Si5–O8", "group": "OH", "length_ang": 1.632, "bond_order": 0.76, "charge": -0.91, "hydrogen_bonds_accepted": 1, "angle_from_the_leaving_atom": 85}, {"atoms": "Si5–F10", "group": "F", "length_ang": 1.654, "bond_order": 0.56, "charge": -0.62, "hydrogen_bonds_accepted": 0, "angle_from_the_leaving_atom": 178}]}, {"point": "the products' complex", "molecules": "SiH₃O₃F + BH₃O₃ + F⁻ + 3 H₂O", "free_energy_at_25_C_kJ_per_mol": {"ωB97M-V": -1.9, "PBE0-D3(BJ)": -6.9, "r²SCAN-D4": -14.3, "LC-ωPBE-D3(BJ)": 5.7, "ωB97M-V in C-PCM": -4.7}, "energy_without_thermal_terms_by_ωB97M-V_kJ_per_mol": -83.3, "centre": "Si5", "centre's_charge": 1.99, "centre's_neighbours": [{"atoms": "Si5–O4", "group": "OH(B), which leaves", "length_ang": 4.518, "bond_order": 0, "charge": -0.78, "hydrogen_bonds_accepted": 0}, {"atoms": "Si5–O6", "group": "OH", "length_ang": 1.624, "bond_order": 0.78, "charge": -0.94, "hydrogen_bonds_accepted": 0}, {"atoms": "Si5–O7", "group": "OH", "length_ang": 1.618, "bond_order": 0.79, "charge": -0.95, "hydrogen_bonds_accepted": 0}, {"atoms": "Si5–O8", "group": "OH", "length_ang": 1.631, "bond_order": 0.76, "charge": -0.93, "hydrogen_bonds_accepted": 0}, {"atoms": "Si5–F9", "group": "F", "length_ang": 1.61, "bond_order": 0.61, "charge": -0.59, "hydrogen_bonds_accepted": 0}], "imaginary_modes_counted_as_real_per_cm": ["40i"]}], "barrier": {"at_25_C_kJ_per_mol": {"ωB97M-V": 44.0, "PBE0-D3(BJ)": 46.1, "r²SCAN-D4": 34.2, "LC-ωPBE-D3(BJ)": 54.3, "ωB97M-V in C-PCM": 38.9}, "range_over_the_methods_kJ_per_mol": 20.1, "that_range_as_percent_of_ωB97M-V's_barrier": 46, "by_ωB97M-V_it_runs": "from the separate reactants to saddle 2", "its_parts_by_ωB97M-V_kJ_per_mol": {"energy_in_a_vacuum": -118.2, "the_continuum": 68.5, "zero_point_energy": 20.5, "thermal_enthalpy": -13.4, "minus_T_times_entropy": 86.6}, "the_same_rise_by_the_structures'_B3LYP-D4_kJ_per_mol": 50.3}, "rates": [{"celsius": 25, "barrier_by_ωB97M-V_kJ_per_mol": 44.0, "log10_of_the_rate_per_second_with_1_mol_per_L_of_etchant": {"ωB97M-V": 5.1, "PBE0-D3(BJ)": 4.7, "r²SCAN-D4": 6.8, "LC-ωPBE-D3(BJ)": 3.3, "ωB97M-V in C-PCM": 6.0}, "log10_of_the_dilute_rate_constant_from_the_separate_reactants_by_ωB97M-V_L_per_mol_s": 5.1}, {"celsius": 80, "barrier_by_ωB97M-V_kJ_per_mol": 58.6, "log10_of_the_rate_per_second_with_1_mol_per_L_of_etchant": {"ωB97M-V": 4.2, "PBE0-D3(BJ)": 4.0, "r²SCAN-D4": 6.0, "LC-ωPBE-D3(BJ)": 2.8, "ωB97M-V in C-PCM": 5.0}}], "another_path": {"mechanism": "associative: the centre takes a new group, and the bond breaks afterwards", "points": ["the reactants' complex", "saddle 1", "intermediate 1", {"point": "saddle 4", "what": "Between the two ends of its descents, Si5–O4 breaks and H23 moves from O12 to O4.", "unstable_mode_per_cm": "759i", "that_mode_mostly_changes": ["O12–H23", "O4–H23"], "free_energy_at_25_C_kJ_per_mol": {"ωB97M-V": 45.9, "PBE0-D3(BJ)": 43.0, "r²SCAN-D4": 26.5, "LC-ωPBE-D3(BJ)": 51.3, "ωB97M-V in C-PCM": 42.4}, "energy_without_thermal_terms_by_ωB97M-V_kJ_per_mol": -44.0, "centre": "Si5", "centre's_charge": 1.92, "centre's_neighbours": [{"atoms": "Si5–O4", "group": "OH(B), which leaves", "length_ang": 1.922, "bond_order": 0.38, "charge": -0.79, "hydrogen_bonds_accepted": 0}, {"atoms": "Si5–O6", "group": "OH", "length_ang": 1.671, "bond_order": 0.68, "charge": -0.88, "hydrogen_bonds_accepted": 1, "angle_from_the_leaving_atom": 88}, {"atoms": "Si5–O7", "group": "OH", "length_ang": 1.665, "bond_order": 0.71, "charge": -0.92, "hydrogen_bonds_accepted": 0, "angle_from_the_leaving_atom": 89}, {"atoms": "Si5–O8", "group": "OH", "length_ang": 1.664, "bond_order": 0.71, "charge": -0.91, "hydrogen_bonds_accepted": 1, "angle_from_the_leaving_atom": 89}, {"atoms": "Si5–F10", "group": "F", "length_ang": 1.691, "bond_order": 0.51, "charge": -0.65, "hydrogen_bonds_accepted": 0, "angle_from_the_leaving_atom": 179}], "other_changing_bonds": [{"atoms": "O4–H23", "length_ang": 1.203, "bond_order": 0.41}, {"atoms": "O12–H23", "length_ang": 1.222, "bond_order": 0.41}]}, "the products' complex"], "barrier_at_25_C_kJ_per_mol": {"ωB97M-V": 45.9, "PBE0-D3(BJ)": 43.1, "r²SCAN-D4": 34.2, "LC-ωPBE-D3(BJ)": 51.3, "ωB97M-V in C-PCM": 42.4}}, "net_reaction": {"about": "That bond's reaction with the neutral reagent, between separate molecules in the continuum with no explicit water, each at 1 mol/L but for water, which is pure. Against eight measured equilibria, ωB97M-V's net reactions are 28 kJ/mol (109%) too favourable for the four in which HF replaces a borate's OH, and 6 (47%) off on average for the rest. Against the NBS tables (Wagman et al., J. Phys. Chem. Ref. Data 11, Suppl. 2, 1982), ωB97M-V in SMD hydrates a lone HF 14 kJ/mol (43%) too weakly, and a water 4 kJ/mol (16%) too strongly, which by itself makes the side with HF too high.", "smiles": "F + OB(O)O[Si](O)(O)O >> OB(O)O + O[Si](O)(O)F", "free_energy_at_25_C_kJ_per_mol": {"ωB97M-V": -44.6, "PBE0-D3(BJ)": -44.4, "r²SCAN-D4": -47.5, "LC-ωPBE-D3(BJ)": -43.7, "CCSD(T)": -44.7, "ωB97M-V in C-PCM": -41.3}, "energy_without_thermal_terms_by_ωB97M-V_kJ_per_mol": -35.8}, "other_saddles_or_held_points": {"about": "These are the structures' own B3LYP-D4 energies, with no thermal terms, above the reactants' complex. None is on the paths above.", "list": [{"between": ["intermediate 1", "an adduct"], "is_a_saddle": true, "energy_kJ_per_mol": 36.3, "changing_bonds_ang": ["O–H 1.18", "O–H 1.24"]}]}, "starts_in_the_search": 8468, "series": ["Si(OH)₃ bound to a glass's dopant through O, in which what changes is the group that leaves", "Si(OH)₃–OB(OH)₂ with each etchant"], "structures_ang": {"the separate cluster": ["O 2.422 1.452 0.560", "B 1.533 0.458 0.258", "O 1.956 -0.838 0.142", "O 0.203 0.745 0.060", "Si -1.135 -0.137 -0.262", "O -1.400 -1.011 1.094", "O -0.992 -1.056 -1.603", "O -2.360 0.864 -0.652", "H 2.009 2.328 0.617", "H 2.907 -0.954 0.293", "H -2.158 -1.614 1.121", "H -0.351 -1.783 -1.606", "H -2.633 1.546 -0.021"], "the reactants' complex": ["O -3.620 1.747 2.137", "B -2.757 1.194 1.220", "O -3.336 0.499 0.200", "O -1.404 1.379 1.381", "Si 0.020 0.768 0.863", "O 0.247 1.032 -0.744", "O 0.003 -0.828 1.192", "O 1.161 1.590 1.678", "F 1.179 -2.491 -0.469", "F -0.579 -2.783 -1.925", "O 2.684 -0.394 -1.305", "O -1.757 -0.377 -1.870", "O 3.640 0.728 1.024", "H -3.157 2.216 2.847", "H -2.745 0.146 -0.505", "H -0.422 0.586 -1.323", "H 0.482 -1.461 0.597", "H 2.103 1.314 1.511", "H 0.249 -2.667 -1.257", "H 2.257 -1.244 -1.054", "H 1.925 0.223 -1.335", "H -1.402 -1.296 -1.934", "H -2.144 -0.174 -2.735", "H 3.963 0.038 1.623", "H 3.411 0.255 0.184"], "saddle 1": ["O 0.762 -0.531 -3.058", "B -0.054 0.234 -2.268", "O -0.876 1.149 -2.891", "O -0.035 0.073 -0.913", "Si -0.741 0.698 0.452", "O -1.358 -0.727 1.027", "O -1.767 1.775 -0.264", "O 0.645 1.271 1.155", "F -1.592 1.430 2.326", "F -3.144 3.118 1.940", "O -0.061 -3.036 0.120", "O 3.000 -0.003 0.341", "O 2.167 -2.109 -1.310", "H 1.308 -1.143 -2.499", "H -1.407 1.625 -2.226", "H -1.788 -0.660 1.893", "H -2.341 2.342 0.277", "H 0.522 1.644 2.041", "H -2.475 2.385 2.191", "H -0.530 -2.253 0.486", "H 0.165 -3.576 0.893", "H 3.493 -0.272 1.131", "H 2.194 0.446 0.686", "H 2.504 -1.393 -0.723", "H 1.410 -2.487 -0.805"], "intermediate 1": ["O -1.868 -1.300 -0.797", "B -1.480 -0.066 -0.334", "O -2.177 0.397 0.780", "O -0.490 0.646 -0.920", "Si 0.450 2.039 -0.488", "O 0.572 2.467 -2.105", "O 1.628 1.042 0.213", "O -0.794 2.649 0.481", "F 1.432 3.434 -0.050", "F 1.443 -3.020 -0.342", "O -0.061 -2.440 -2.505", "O -0.987 -1.218 2.731", "O 1.327 -1.344 1.319", "H -1.264 -1.650 -1.495", "H -1.866 1.312 0.964", "H 1.101 3.266 -2.241", "H 2.370 1.531 0.597", "H -0.567 3.459 0.960", "H 1.367 -2.253 0.415", "H 0.404 -1.785 -3.047", "H 0.564 -2.658 -1.776", "H -1.456 -2.064 2.781", "H -1.533 -0.659 2.132", "H 0.471 -1.346 1.827", "H 1.411 -0.439 0.900"], "saddle 2": ["O 1.404 1.017 2.763", "B 0.288 0.625 2.076", "O -0.711 0.019 2.761", "O 0.205 0.877 0.696", "Si 1.584 0.818 -0.553", "O 2.470 1.815 0.459", "O 0.506 1.484 -1.625", "O 1.624 -0.837 -0.293", "F -2.500 -1.192 1.411", "F 2.842 0.744 -1.710", "O -0.718 -2.400 -0.201", "O -2.046 0.680 -0.207", "O -1.710 -1.000 -2.344", "H 2.032 1.454 2.146", "H -1.432 -0.436 2.229", "H 3.381 1.976 0.172", "H 0.853 1.575 -2.524", "H 2.292 -1.303 -0.817", "H -1.977 0.218 -1.082", "H -1.353 -2.006 0.446", "H 0.097 -1.856 -0.134", "H -2.388 -0.042 0.415", "H -0.848 0.803 0.238", "H -2.531 -1.404 -2.663", "H -1.363 -1.628 -1.659"], "intermediate 2": ["O -0.649 -1.596 1.965", "B 0.448 -0.881 1.619", "O 1.322 -0.490 2.591", "O 0.722 -0.530 0.290", "Si 1.850 0.949 -0.420", "O 3.002 0.340 0.622", "O 0.692 1.949 0.242", "O 1.624 0.322 -1.923", "F -0.402 -1.435 -1.685", "F 2.825 2.198 -0.977", "O -2.231 0.545 -2.081", "O -2.242 -2.399 -0.052", "O -2.002 1.480 0.573", "H -1.260 -1.861 1.226", "H 2.123 -0.099 2.183", "H 3.816 0.864 0.662", "H 0.864 2.894 0.116", "H 0.948 -0.379 -2.041", "H -1.638 -2.104 -0.778", "H -1.574 -0.183 -2.031", "H -2.233 0.903 -1.166", "H -3.031 -1.844 -0.143", "H 0.160 -0.972 -0.455", "H -1.028 1.620 0.513", "H -2.106 0.708 1.150"], "saddle 3": ["O 1.423 0.384 2.799", "B 0.225 0.452 2.135", "O -0.919 0.203 2.827", "O 0.243 0.788 0.786", "Si 1.752 0.399 -0.833", "O 2.780 0.495 0.457", "O 1.102 1.811 -1.375", "O 0.899 -0.970 -1.083", "F -2.821 -0.685 1.364", "F 2.875 0.159 -2.023", "O -0.908 -2.213 0.433", "O -2.089 1.052 -0.397", "O -1.403 -0.437 -2.687", "H 2.153 0.506 2.155", "H -1.712 -0.056 2.268", "H 3.713 0.316 0.265", "H 1.452 2.117 -2.225", "H 0.250 -1.340 -0.421", "H -1.943 0.575 -1.244", "H -1.662 -1.665 0.790", "H -0.513 -2.634 1.211", "H -2.517 0.387 0.211", "H -0.656 0.928 0.349", "H -0.535 -0.674 -2.298", "H -1.188 0.102 -3.463"], "the products' complex": ["O 0.729 1.810 1.017", "B 0.789 0.818 1.970", "O 0.550 1.239 3.261", "O 1.061 -0.494 1.729", "Si -2.396 1.510 -0.379", "O -1.679 1.396 -1.832", "O -2.379 0.121 0.450", "O -1.854 2.738 0.546", "F -3.919 1.918 -0.704", "F 1.168 -1.428 -0.696", "O -1.374 -2.018 -0.720", "O 2.922 -3.341 -1.167", "O 0.949 0.964 -1.556", "H 0.932 1.525 0.092", "H 0.583 0.512 3.900", "H -0.697 1.240 -1.843", "H -2.032 -0.712 0.011", "H -0.933 2.608 0.867", "H 1.137 -0.787 0.782", "H -0.391 -1.855 -0.720", "H -1.501 -2.825 -0.199", "H 3.318 -3.559 -0.311", "H 2.272 -2.621 -0.969", "H 1.109 -0.002 -1.345", "H 1.635 1.240 -2.182"], "saddle 4": ["O 1.439 0.391 2.855", "B 0.303 0.394 2.090", "O -0.882 0.146 2.722", "O 0.367 0.663 0.726", "Si 1.741 0.532 -0.610", "O 2.850 0.481 0.639", "O 1.240 2.003 -1.208", "O 1.012 -0.855 -1.169", "F -2.804 -0.685 1.160", "F 2.941 0.434 -1.798", "O -0.860 -2.256 0.271", "O -1.781 0.995 -0.348", "O -1.168 -0.056 -2.772", "H 2.215 0.498 2.259", "H -1.651 -0.105 2.143", "H 3.773 0.387 0.363", "H 0.568 2.467 -0.691", "H 0.340 -1.296 -0.591", "H -1.692 0.628 -1.268", "H -1.234 -2.947 -0.294", "H -1.637 -1.728 0.590", "H -2.341 0.327 0.185", "H -0.696 0.844 0.191", "H -1.703 -0.819 -3.040", "H -0.341 -0.440 -2.404"]}, "run_times": ["search by a learned potential (OrbMol-v2) plus a model of solvation (25 atoms): 553 s on 32 vCPUs (Intel Xeon).", "convergence of saddles, with the descents to their ends, by B3LYP-D4 in C-PCM water, in PySCF, 5 runs (25 atoms): 588 to 753 s each on 8 vCPUs (AMD EPYC, Intel Xeon).", "relaxation of the lowest candidates by B3LYP-D4 in C-PCM water, in PySCF, 6 runs (25 atoms): 46 to 524 s each on 8 vCPUs (AMD EPYC, Intel Xeon).", "vibrations by B3LYP-D4 in C-PCM water, in PySCF, 9 runs (13 to 25 atoms): 165 to 966 s each on 16 vCPUs (AMD EPYC, Intel Xeon).", "search by a learned potential (OrbMol-v2) plus a model of solvation, 2 runs (12 to 13 atoms): 172 to 333 s each on 16 vCPUs (AMD EPYC).", "relaxation of the lowest candidates by B3LYP-D4 in C-PCM water, in PySCF, 5 runs (2 to 13 atoms): 12 to 233 s each on 4 vCPUs (AMD EPYC).", "vibrations by B3LYP-D4 in C-PCM water, in PySCF, 4 runs (2 to 12 atoms): 7 to 189 s each on 4 vCPUs (AMD EPYC).", "search by a learned potential (OrbMol-v2) plus a model of solvation, 3 runs (2 to 8 atoms): 11 to 184 s each on 4 vCPUs (AMD EPYC).", "def2-TZVPD single points in PySCF, in four functionals in SMD water, and in ωB97M-V also in C-PCM and a vacuum, 13 runs (2 to 25 atoms): 11 to 1,050 s each on 4 vCPUs (AMD EPYC, Intel Xeon)."]}